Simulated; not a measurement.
{"formula": "SbB2O4F", "space_group": "P3_2", "property": "piezoelectric response", "method": {"name": "r²SCAN, from the Berry phases and stresses of strained cells, the Born charges and the vibrations at Γ, at 0 K", "program": "dft", "known_error": "In our tests of r²SCAN on three crystals like wurtzite, d₃₃ was 2 to 20% from the measured one, and a soft crystal's coefficients, or those whose electrons' and atoms' parts largely cancel, can be much further off."}, "notes": ["The coefficients are the independent ones of one domain, in Voigt's notation, with x along a and y in the plane of a and b. e is for a held strain, and d for a free crystal. Both change sign in the inverted crystal.", "The values leave out spin–orbit coupling.", "The remaining notes are on the crystal's structure and ground state.", "The gap in r²SCAN is typically 20 to 30% too narrow, by our tests.", "With spin–orbit coupling a gap in r²SCAN is usually too narrow, so it needn't be nearer the real one than the gap without."], "values": {"largest_longitudinal_e_C_per_m2": 1.22, "largest_longitudinal_d_pC_per_N": 9.6, "largest_shear_d_pC_per_N": 17.1, "size_of_hydrostatic_d_pC_per_N": 7.7, "largest_longitudinal_g_mV_m_per_N": 66.2, "largest_thickness_coupling_k2_percent": 6.6, "largest_shear_thickness_coupling_k2_percent": 8.7, "largest_clamped_film_e31f_C_per_m2": 0.7, "largest_harvesting_figure_GPa": 3.4, "e_C_per_m2": {"e11": -0.24, "e14": -0.12, "e15": 0.74, "e22": -0.37, "e31": 0.48, "e33": 1.03}, "d_pC_per_N": {"d11": -1.0, "d14": -4.1, "d15": 14.5, "d22": -4.4, "d31": 1.8, "d33": 4.0}, "elastic_constants_GPa": {"C11": 137, "C12": 33.3, "C13": 41.7, "C33": 217, "C44": 51.8, "C14": -3.3, "C15": -10.1}}, "structure": {"cell": {"a": 6.771, "c": 6.382}, "sites": [["Sb", "3a", 0.0338, 0.2754, 0], ["B", "3a", 0.0331, 0.3039, 0.4401], ["B", "3a", 0.5434, 0.3077, 0.993], ["O", "3a", 0.0711, 0.9003, 0.6349], ["O", "3a", 0.3132, 0.1435, 0.9247], ["O", "3a", 0.4546, 0.0521, 0.6129], ["O", "3a", 0.5547, 0.2884, 0.2202], ["F", "3a", 0.2252, 0.4737, 0.5441]], "relaxed_in": "r²SCAN", "starting_structure": "a guess, made by putting other elements into another crystal's structure, and relaxing or resizing it with learned potentials"}, "ground_state": {"method": "r²SCAN", "program": "dft", "energy_above_hull_meV_per_atom": 8, "magnetic_order": "none"}, "notes_on_the_results": {"notes": ["The longitudinal e is largest in size along (x, y, z) = (0.55, 0.48, 0.68), at +1.22 C/m². Of that, 0.00 comes from the electrons with the atoms held, and +1.22 from the atoms' shifts, to which the vibration at 213 cm⁻¹ (51% Sb and 36% O, by kinetic energy) gives +0.69.", "A plate's most nearly longitudinal thickness vibration has a coupling k² of up to 6.6%, with the plate's normal along (x, y, z) = (0.66, 0.45, 0.60). Along it, the static permittivity with the cell held is 14.8, and the stiffness against stretching is 150 GPa. A shear thickness vibration's k² is up to 8.7%, with the normal along (x, y, z) = (0.43, 0.90, −0.05). Its motion is along (x, y, z) = (0.42, −0.28, 0.86), with an e of 0.84 C/m² in size and a stiffness at zero field of 51.4 GPa. The static permittivity along that normal is 16.3.", "In a film that its substrate holds in the plane, the transverse coefficient e₃₁,f, which is the charge on its faces for a stretch in the plane, is up to 0.70 C/m² in size, with the film's normal along (x, y, z) = (0.86, 0.27, 0.42). With that normal, e₃₁,f is −0.70 C/m² for a stretch along (x, y, z) = (−0.50, 0.36, 0.79), against −0.07 for one across that. Of the −0.70, −0.25 comes from the electrons with the atoms held, and −0.45 from the atoms' shifts, to which the vibration at 140 cm⁻¹ (72% Sb, 13% F and 12% O, by kinetic energy) gives −0.41. The harvesting figure e₃₁,f²/ε is up to 3.4 GPa, with the normal along (x, y, z) = (0.86, 0.21, 0.46), where the film's relative permittivity is 16.5.", "In size, the largest longitudinal d is 9.6 pC/N, along (x, y, z) = (0.70, 0.48, 0.53). The largest voltage coefficient g of a plate with electrodes on its faces, which is d over the free crystal's permittivity, both along its normal, is 66.2 mV m/N, along (x, y, z) = (0.66, 0.45, 0.60). The largest shear coefficient of any cut is 17.1 pC/N in size, with the field along (x, y, z) = (0.41, 0.91, 0.04), and the shear in a plane that contains the field. The hydrostatic coefficient, which is the polarisation that an equal pressure on all sides gives, is 7.7 pC/N in size. For a field along the polar axis, in whichever sense gives the larger result, the least of the three principal strain coefficients is 1.8 pC/N, so the crystal swells in every direction."]}, "run_times": {"this_property": ["r²SCAN DFPT Γ-point phonons, permittivity and Born charges with their ground state (24 atoms, 4×4×4 k-mesh, further k-points of its own for the field's response): 57 s on 16 vCPUs (AMD EPYC).", "r²SCAN single point with Berry-phase polarisation (24 atoms, 4×4×4 k-mesh): 14 s on 4 vCPUs (AMD EPYC).", "r²SCAN single point with Berry-phase polarisation, 4 runs (24 atoms, 4×4×4 k-mesh): 9 to 11 s each on 16 vCPUs (AMD EPYC), summing to 39 s.", "Together these used 27 vCPU-minutes."]}}